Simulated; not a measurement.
{"material": "amorphous SiO₂/largely crystalline HfO₂ with an oxide layer of 50% Ca and 50% Po", "family": "dipole layers between amorphous silica and largely crystalline hafnia", "design": {"dopant": "Ca", "codopant": "Po", "share": 50}, "added_cations_1e14_per_cm2": {"Ca": 3.63, "Po": 3.63}, "method": "Learned potentials made this structure. NEP89 quenched the two films, and PET-MAD relaxed them, and then, with every mass set to 25 u, melted the middle of the stack at 5000 K, held it at 3200 K for 4.5 ps, cooled it to 1400 K in 9 ps and then to 100 K, and relaxed it. r²SCAN at 500 eV (PAW, Γ point, dipole correction) then relaxed it for up to 12 steps, towards 0.12 eV/Å. Atoms tagged 0 stayed where the potentials put them, and those tagged 2 moved as one body. The undoped stacks' and crystalline oxides' values were calculated beforehand in the DFT code, with the same PAW files. A threshold shift is the vacuum step of a blank, which is the same stack with a layer of HfO₂, less this stack's.", "check_against_measurements": "This method missed its check: for six elements, differences between mean shifts were 0.32 V off, where 0.25 was allowed and predicting no change gives 0.44. That supports a large change's direction, and not its size. The other quantities are unchecked. No measured shift was compared for Ca. No measured shift was compared for Po.", "limits": "There is no silicon channel, gate metal or fixed charge, and the layer was put at the interface by hand. The potentials have no explicit long-range electrostatics. PET-MAD's energies favour large dipoles more than r²SCAN's do, so it probably exaggerates differences between layers. The slab's free faces can set its gap. The melt's height is fixed by an assumed volume for each oxide, which the added thickness mostly repeats.", "note": "This is one small glass. Its step scatters from glass to glass by 0.6 to 1.2 V, depending on the layer, so only the mean of many is a prediction. A state's shares are as the DFT code divides it among the atoms, and another division would give other shares.", "zero_of_the_shifts": "The blank only adds HfO₂ to HfO₂, which should shift nothing, yet its vacuum step lies 0.26 ± 0.05 V from that of the stack with no layer, for an unknown cause. So the zero of these shifts is unsure by about that much, and those from the blank were mostly more negative than the measured ones.", "threshold_shift_of_all_cells_V": {"mean": -0.968, "standard_error": 0.074, "cells": 127, "mean_from_the_stack_with_no_layer": -0.707}, "r2SCAN": {"vacuum_step_hafnia_less_silica_eV": -1.213, "slab_gap_eV": 3.022, "highest_filled_state_shares": {"O": 0.95, "Si": 0.04, "Hf": 0.0, "Ca": 0.01, "Po": 0.0}, "lowest_empty_state_shares": {"O": 0.49, "Si": 0.0, "Hf": 0.11, "Ca": 0.0, "Po": 0.4}, "threshold_shift_V": 0.158, "largest_force_left_eV_per_angstrom": 0.088, "dopants": {"Ca": {"effective_coordination_number": 5.07, "oxygen_bond_angstrom": 2.367, "share_of_its_oxygens_on_Si": 0.22, "share_of_its_oxygens_on_Hf": 0.72}, "Po": {"effective_coordination_number": 3.85, "oxygen_bond_angstrom": 2.107, "share_of_its_oxygens_on_Si": 0.07, "share_of_its_oxygens_on_Hf": 0.71}}, "Si_O_Si_bridges": 43, "oxygens_on_one_Si": 10, "O_O_bonds": 0}, "structure_from_the_learned_potentials": {"cell_angstrom": [10.5, 10.5, 29.0], "elements": "O Si O O O Si Si Si Si O O Si O O Si O O Si O O O Si O O O O O Si Si Si O O O O O Si O Si O Si O O O Si Si O O O Si Si O O Si O Si O O O O O O Si O O Si O O O O O O Si Hf O O Hf O Hf O Hf O O Hf O Hf O O O O O Hf Hf Hf O O Hf O O O Hf O Hf O Hf O O O O Hf Hf Hf Hf O Hf O O O Hf O O O O O Hf O Hf O O O O Hf O O O O Hf O O O O O Hf O O O O O O Ca O O Ca O Po Ca Po Po Po Ca O O O O O", "tags": "00010110100001111010110111100011010001011100000110011110100001100101011122221121112222111111222122112222111122111222211221212211111221112122221111111111111111111111", "positions_angstrom": [[9.705, 2.914, 5.23], [5.353, 4.503, 6.641], [2.316, 9.972, 5.755], [9.857, 2.165, 12.124], [0.91, 6.389, 7.571], [0.076, 7.336, 10.831], [3.37, 9.802, 11.125], [0.956, 6.766, 5.972], [2.506, 7.081, 12.291], [6.154, 0.969, 7.837], [7.594, 1.298, 5.668], [10.492, 2.656, 8.381], [0.578, 3.699, 7.285], [7.846, 1.776, 13.795], [4.974, 2.618, 11.045], [1.324, 7.312, 9.819], [2.015, 10.133, 10.225], [9.18, 1.547, 6.007], [4.705, 10.037, 10.14], [6.654, 5.392, 6.262], [1.076, 4.028, 11.641], [4.002, 9.444, 16.859], [1.204, 1.643, 8.759], [3.279, 8.171, 11.392], [9.955, 8.744, 11.36], [7.014, 3.766, 17.66], [9.043, 4.673, 11.792], [7.882, 5.614, 7.267], [3.874, 9.891, 6.292], [2.011, 6.292, 8.757], [0.839, 6.947, 12.233], [6.58, 6.3, 9.981], [5.508, 2.968, 6.124], [3.13, 5.674, 11.848], [10.183, 0.298, 5.657], [0.75, 9.684, 6.22], [4.953, 0.424, 5.589], [7.869, 7.222, 9.539], [9.308, 1.839, 7.606], [2.502, 4.419, 11.054], [7.783, 8.799, 9.93], [6.054, 3.844, 10.68], [0.666, 5.363, 5.148], [6.073, 1.426, 6.271], [3.725, 6.947, 6.454], [9.153, 5.271, 6.423], [5.13, 4.514, 8.262], [2.301, 4.881, 9.49], [10.074, 3.538, 11.325], [10.303, 4.247, 5.964], [4.221, 5.457, 5.997], [9.937, 3.333, 9.72], [0.916, 0.11, 9.173], [8.205, 0.151, 11.771], [6.321, 4.769, 9.383], [3.804, 10.355, 7.856], [9.87, 0.138, 9.721], [2.442, 7.147, 5.518], [4.506, 8.368, 6.217], [0.769, 9.697, 7.854], [0.193, 8.203, 5.755], [9.014, 1.044, 12.936], [9.998, 0.046, 13.697], [7.91, 7.113, 7.918], [4.909, 0.551, 8.806], [5.647, 5.441, 14.074], [7.689, 4.542, 8.488], [4.706, 1.944, 9.593], [3.37, 6.848, 8.05], [3.274, 10.467, 12.569], [9.297, 6.654, 10.115], [8.891, 9.769, 10.636], [0.941, 6.638, 23.413], [0.933, 2.636, 21.845], [0.941, 5.161, 22.029], [4.439, 1.384, 23.425], [5.645, 7.571, 15.561], [1.312, 0.361, 17.848], [2.691, 5.487, 23.845], [0.828, 2.912, 19.643], [8.086, 9.005, 17.838], [6.026, 9.246, 20.229], [6.189, 4.047, 22.319], [6.191, 0.235, 23.852], [0.938, 1.38, 23.425], [7.937, 10.414, 22.031], [5.587, 1.311, 19.016], [2.551, 4.011, 20.194], [3.431, 0.048, 17.904], [4.724, 10.145, 15.618], [3.089, 4.848, 18.426], [5.876, 2.221, 17.28], [7.94, 6.636, 23.416], [4.436, 7.884, 21.838], [0.939, 10.416, 22.024], [1.993, 6.913, 15.611], [2.688, 2.677, 23.799], [7.934, 2.637, 21.839], [0.306, 6.023, 16.571], [4.024, 0.545, 19.849], [6.192, 7.927, 23.793], [7.938, 1.385, 23.423], [4.44, 10.412, 22.036], [2.689, 4.045, 22.323], [5.159, 2.451, 15.281], [2.244, 1.341, 19.585], [0.386, 8.174, 15.286], [6.773, 6.906, 19.64], [6.189, 9.299, 22.321], [9.688, 9.301, 22.31], [5.992, 1.027, 14.148], [6.768, 9.246, 16.215], [1.057, 3.948, 14.865], [4.44, 6.632, 23.42], [2.683, 7.93, 23.79], [9.682, 2.681, 23.801], [7.935, 7.887, 21.83], [0.845, 7.875, 19.696], [9.759, 4.047, 20.159], [9.69, 5.492, 23.843], [4.438, 5.16, 22.03], [1.302, 3.856, 17.861], [9.69, 7.932, 23.78], [4.64, 7.609, 19.568], [4.436, 2.633, 21.84], [2.688, 9.298, 22.316], [4.821, 5.854, 18.656], [5.112, 8.653, 17.796], [0.57, 8.928, 17.985], [5.519, 1.821, 12.316], [7.933, 8.563, 19.741], [9.69, 0.237, 23.841], [6.19, 5.485, 23.844], [7.59, 6.757, 12.924], [2.991, 9.188, 20.173], [9.577, 7.698, 16.909], [2.685, 0.235, 23.844], [2.506, 6.806, 19.231], [7.939, 5.164, 22.028], [0.942, 7.886, 21.827], [6.186, 2.678, 23.794], [9.687, 4.049, 22.324], [9.769, 9.249, 20.287], [3.146, 5.492, 16.399], [6.671, 9.517, 14.021], [1.665, 1.014, 16.065], [10.42, 1.572, 18.461], [2.825, 7.349, 13.844], [5.606, 5.464, 16.445], [3.52, 3.239, 11.365], [8.783, 4.945, 14.771], [9.298, 8.367, 13.64], [9.591, 6.958, 19.194], [7.972, 5.186, 19.037], [2.923, 2.993, 15.704], [5.702, 7.506, 13.555], [7.53, 4.633, 13.253], [10.172, 4.083, 16.213], [1.676, 10.163, 14.263], [4.178, 3.328, 17.611], [6.946, 0.765, 16.223], [2.793, 8.502, 16.421], [8.284, 8.156, 15.529], [8.189, 6.057, 17.236]]}, "structure_after_r2SCAN": {"cell_angstrom": [10.5, 10.5, 29.0], "elements": "O Si O O O Si Si Si Si O O Si O O Si O O Si O O O Si O O O O O Si Si Si O O O O O Si O Si O Si O O O Si Si O O O Si Si O O Si O Si O O O O O O Si O O Si O O O O O O Si Hf O O Hf O Hf O Hf O O Hf O Hf O O O O O Hf Hf Hf O O Hf O O O Hf O Hf O Hf O O O O Hf Hf Hf Hf O Hf O O O Hf O O O O O Hf O Hf O O O O Hf O O O O Hf O O O O O Hf O O O O O O Ca O O Ca O Po Ca Po Po Po Ca O O O O O", "tags": "00010110100001111010110111100011010001011100000110011110100001100101011122221121112222111111222122112222111122111222211221212211111221112122221111111111111111111111", "positions_angstrom": [[9.705, 2.914, 5.23], [5.353, 4.503, 6.641], [2.316, 9.972, 5.755], [9.953, 2.19, 12.057], [0.91, 6.389, 7.571], [0.111, 7.357, 10.854], [3.368, 9.811, 11.114], [0.956, 6.766, 5.972], [2.572, 7.089, 12.268], [6.154, 0.969, 7.837], [7.594, 1.298, 5.668], [10.492, 2.656, 8.381], [0.578, 3.699, 7.285], [7.893, 1.976, 13.683], [4.934, 2.646, 11.014], [1.346, 7.31, 9.829], [2.02, 10.121, 10.207], [9.18, 1.547, 6.007], [4.717, 10.059, 10.15], [6.654, 5.392, 6.262], [1.041, 4.151, 11.63], [4.006, 9.686, 16.802], [1.204, 1.643, 8.759], [3.337, 8.179, 11.364], [9.996, 8.773, 11.371], [7.179, 4.107, 17.694], [8.981, 4.668, 11.788], [7.882, 5.614, 7.267], [3.874, 9.891, 6.292], [2.011, 6.292, 8.757], [0.903, 6.995, 12.248], [6.606, 6.307, 9.99], [5.508, 2.968, 6.124], [3.169, 5.681, 11.783], [10.183, 0.298, 5.657], [0.75, 9.684, 6.22], [4.953, 0.424, 5.589], [7.893, 7.232, 9.544], [9.308, 1.839, 7.606], [2.486, 4.437, 11.02], [7.805, 8.81, 9.95], [6.008, 3.872, 10.674], [0.666, 5.363, 5.148], [6.073, 1.426, 6.271], [3.725, 6.947, 6.454], [9.153, 5.271, 6.423], [5.13, 4.514, 8.262], [2.288, 4.864, 9.453], [10.062, 3.596, 11.296], [10.303, 4.247, 5.964], [4.221, 5.457, 5.997], [9.941, 3.379, 9.695], [0.918, 0.111, 9.168], [8.264, 0.176, 11.797], [6.319, 4.783, 9.381], [3.804, 10.355, 7.856], [9.874, 0.144, 9.714], [2.442, 7.147, 5.518], [4.506, 8.368, 6.217], [0.769, 9.697, 7.854], [0.193, 8.203, 5.755], [9.055, 1.151, 12.91], [10.023, 0.206, 13.754], [7.91, 7.113, 7.918], [4.909, 0.551, 8.806], [5.742, 5.711, 14.221], [7.689, 4.542, 8.488], [4.683, 1.955, 9.57], [3.37, 6.848, 8.05], [3.225, 10.469, 12.558], [9.324, 6.681, 10.138], [8.916, 9.781, 10.648], [0.984, 7.106, 23.41], [0.976, 3.104, 21.842], [0.984, 5.629, 22.026], [4.482, 1.852, 23.422], [5.701, 7.896, 15.589], [1.352, 0.832, 17.794], [2.734, 5.955, 23.842], [0.903, 3.313, 19.662], [8.149, 9.406, 17.832], [6.046, 9.684, 20.213], [6.231, 4.515, 22.316], [6.234, 0.704, 23.848], [0.98, 1.849, 23.422], [7.98, 10.882, 22.028], [5.611, 1.588, 18.849], [2.582, 4.443, 20.214], [3.394, 0.259, 17.869], [4.829, 10.482, 15.674], [3.236, 5.248, 18.487], [6.018, 2.59, 17.209], [7.982, 7.105, 23.413], [4.478, 8.352, 21.834], [0.982, 10.884, 22.02], [2.033, 7.061, 15.557], [2.731, 3.146, 23.796], [7.977, 3.105, 21.836], [0.46, 6.435, 16.939], [4.078, 0.852, 19.756], [6.234, 8.395, 23.79], [7.981, 1.853, 23.42], [4.483, 10.88, 22.033], [2.732, 4.513, 22.32], [5.254, 2.751, 15.234], [2.361, 1.787, 19.491], [0.425, 8.324, 15.258], [6.891, 7.368, 19.604], [6.232, 9.767, 22.318], [9.731, 9.77, 22.306], [6.053, 1.25, 14.149], [6.834, 9.57, 16.224], [1.364, 4.925, 14.998], [4.482, 7.1, 23.417], [2.726, 8.398, 23.787], [9.724, 3.149, 23.798], [7.978, 8.355, 21.827], [0.968, 8.352, 19.694], [9.831, 4.53, 20.095], [9.733, 5.96, 23.84], [4.481, 5.629, 22.027], [1.494, 4.146, 17.82], [9.732, 8.4, 23.777], [4.752, 7.942, 19.63], [4.478, 3.101, 21.837], [2.73, 9.766, 22.312], [4.996, 6.085, 18.923], [5.067, 8.886, 17.797], [0.662, 9.379, 17.948], [5.474, 1.867, 12.297], [8.018, 9.029, 19.748], [9.733, 0.705, 23.838], [6.232, 5.953, 23.841], [7.647, 6.97, 12.957], [2.933, 9.613, 20.199], [9.663, 8.089, 16.96], [2.727, 0.703, 23.841], [2.647, 7.217, 19.262], [7.981, 5.632, 22.025], [0.984, 8.354, 21.824], [6.229, 3.146, 23.791], [9.73, 4.517, 22.321], [9.853, 9.726, 20.278], [3.375, 6.034, 16.581], [6.712, 9.754, 14.021], [1.694, 1.506, 16.011], [10.457, 2.008, 18.489], [2.977, 7.321, 13.805], [5.744, 5.853, 16.581], [3.456, 3.22, 11.332], [8.942, 5.132, 14.776], [9.333, 8.538, 13.658], [9.663, 7.447, 19.242], [8.057, 5.583, 19.085], [3.085, 3.436, 15.702], [5.753, 7.718, 13.614], [7.599, 4.868, 13.343], [10.408, 4.581, 16.305], [1.727, 10.395, 14.318], [4.358, 3.764, 17.553], [7.062, 1.078, 16.169], [2.819, 8.857, 16.14], [8.341, 8.448, 15.565], [8.348, 6.381, 17.27]]}, "run_times": ["melt and quench of 2 cells with the learned potential PET-MAD, 64 runs (164 atoms): 1,978 to 8,835 s each on 4 vCPUs (AMD EPYC, Intel Xeon).", "r²SCAN relaxation, 127 runs (164 atoms): 495 to 2,556 s each on 16 vCPUs (AMD EPYC, Intel Xeon).", "HSE06 single point, 4 runs (164 atoms): 1,406 to 2,789 s each on 16 vCPUs (Intel Xeon)."]}